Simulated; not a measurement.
{"formula": "Cu4In", "space_group": "I4/m", "property": "orbital make-up of the electronic states", "method": {"name": "r²SCAN, with Löwdin's projections of the states", "program": "our DFT code", "known_error": "In our tests on 61 crystals, our DFT code and VASP agreed within 0.05 eV on a centre and 1 point on a share nine times in ten, but another choice of orbitals often changes a share by 10 to 60% of itself, and typically moves a centre by 0.1 eV, or by 0.3 for an early metal's d and 0.7 for a metal's p."}, "notes": ["Our DFT code projects the states on free atoms' orbitals, made orthogonal by Löwdin's method, and our own script averages over energy, so counts and shares are approximate.", "A shell's centre is the mean energy of the middle 80% of its filled states, over all its element's atoms, and its marks are the means around their 10% and 90% points. Its count includes its share of the bonds, so a formally empty shell has one too.", "Energies are from the Fermi level, and states are counted down to −12 eV, or −17 for In 5s and In 5p. A shell may have gaps between its marks, so its centre is a mean and needn't be a level. Weight in a distant band can pull a mark far out, and the centre too.", "Densities of states are of both spins, and are converged to about 5%, except beside narrow peaks and in dips. Those at the Fermi level are averaged over about 0.1 eV, so beside a steep edge they take in its tail.", "The rest of the states lies in shells that aren't named, such as most elements' outer s, or in no orbital, as between the atoms. Most metals' empty p shells aren't projected on, so their neighbours' counts and shares take in part of that weight.", "These states are calculated without spin–orbit coupling, which would split In 5p."], "structure": {"cell": {"a": 5.99, "c": 3.723}, "sites": [["Cu", "8h", 0.1892, 0.4051, 0], ["In", "2a", 0, 0, 0]], "relaxed_in": "r²SCAN", "starting_structure": "a calculated one from the Alexandria database"}, "values": {"filled_shells": {"Cu 3d": {"electrons_per_atom": 9.8, "centre_eV": -3.17, "lower_mark_eV": -4.4, "upper_mark_eV": -2.1}, "In 5s": {"electrons_per_atom": 1.3, "centre_eV": -6.55, "lower_mark_eV": -9.3, "upper_mark_eV": -1.2}, "In 5p": {"electrons_per_atom": 2.8, "centre_eV": -3.85, "lower_mark_eV": -7.1, "upper_mark_eV": -0.6}}, "states_at_the_fermi_level_per_eV_per_atom": 0.29, "mean_states_per_eV_per_atom_in_ranges_from_the_fermi_level": {"−1.5 to 0 eV": 0.35, "−0.3 to 0 eV": 0.3, "0 to 0.3 eV": 0.28, "0 to 1.5 eV": 0.24}, "shares_at_the_fermi_level_percent": {"In 5p": 31, "Cu 3d": 25, "In 5s": 7, "the rest": 37}, "states_at_the_fermi_level_per_eV_per_atom_of_its_element": {"Cu 3d": 0.092, "In 5s": 0.11, "In 5p": 0.46}}, "ground_state": {"method": "r²SCAN", "program": "our DFT code", "energy_above_hull_meV_per_atom": 40, "magnetic_order": "none"}, "notes_on_the_results": {"notes": ["Within 1.5 eV of the Fermi level the density of states, per eV and atom and averaged over about 0.1 eV, is highest (0.45) at the lower end of that range. Within 1.5 eV of the Fermi level it is lowest (0.20) at the upper end of that range.", "The remaining notes are on the crystal's structure and ground state.", "The crystal's relaxation began in space group C2/m with 5 atoms in the primitive cell, and ended within 0.03 Å of the higher symmetry of space group I4/m."]}, "run_times": {"this_property": ["Our DFT code, r²SCAN single point with density of states (5 atoms, 11×11×11 k-mesh, 21×21×21 k-mesh for the density of states): 37 s on 16 vCPUs (AMD EPYC)."]}}